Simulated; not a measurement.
{"formula": "NiIr2O6", "space_group": "P4_2/mnm", "property": "electric field gradients and quadrupole couplings", "method": {"name": "r²SCAN+U (U = 2.4 eV on Ni)", "program": "our DFT code", "known_error": "These runs use our DFT code's usual PAW data, as the ground state did."}, "notes": ["The gradients are for atoms at rest. Vzz is the tensor's principal value of largest size. A coupling is the size of eQVzz/h, for the isotope's tabulated quadrupole moment Q (Stone, IAEA, INDC(NDS)-0833, 2021). A site's number counts its element's sites in the structure's order.", "Spin–orbit coupling is left out, which can move the gradients at and beside Ir. In our tests it moved some heavy elements' by next to nothing, and Bi's in Bi₂Se₃ by over half.", "The gradient at Ir depends on how its open d shell is filled, which spin–orbit coupling, left out here, can change. In our tests on four salts of Fe with nearly degenerate d orbitals, the splittings were mostly 1.6 to 3 times too large.", "The remaining notes are on the crystal's structure and ground state.", "r²SCAN+U can choose the wrong magnetic order, or give one to a crystal that really has none."], "caution": "Some of these results are doubtful; see the notes after them.", "structure": {"cell": {"a": 4.478, "c": 9.306}, "sites": [["Ni", "2a", 0, 0, 0], ["Ir", "4e", 0, 0, 0.3321], ["O", "4f", 0.3109, 0.3109, 0], ["O", "8j", 0.3031, 0.3031, 0.3312]], "relaxed_in": "r²SCAN+U (U = 2.4 eV on Ni)", "starting_structure": "a guess, made by putting other elements into another crystal's structure, and relaxing or resizing it with learned potentials"}, "values": {"sites": {"Ni": {"Vzz_1e21_V_per_m2": 0.64, "asymmetry": 0.13, "isotope": "61Ni", "quadrupole_coupling_size_MHz": 2.51, "highest_NQR_line_MHz": 1.26}, "Ir": {"Vzz_1e21_V_per_m2": -20.8, "asymmetry": 0.27, "Vzz_axis": "along c", "isotope": "191Ir", "quadrupole_coupling_size_MHz": 411, "highest_NQR_line_MHz": 208}, "O1": {"Vzz_1e21_V_per_m2": -6.68, "asymmetry": 0.67, "isotope": "17O", "quadrupole_coupling_size_MHz": 4.14, "highest_NQR_line_MHz": 1.16}, "O2": {"Vzz_1e21_V_per_m2": 7.13, "asymmetry": 0.32, "isotope": "17O", "quadrupole_coupling_size_MHz": 4.41, "highest_NQR_line_MHz": 1.3}}}, "ground_state": {"method": "r²SCAN+U", "program": "our DFT code", "energy_above_hull_meV_per_atom": 0, "magnetic_order": "ferrimagnetic"}, "notes_on_the_results": {"notes": ["By Löwdin's projections in our DFT code, Ir's d orbitals hold 6.81 electrons, and dxy + dx²−y² − (dxz + dyz)/2 − dz² is −0.12, with z along the axis of Vzz. These counts move charge from anions to cations, so they compare only between sites with like neighbours, and to about 0.03 electron. A positive imbalance makes Vzz more positive, but uneven p orbitals, which aren't counted, often outweigh it.", "The gradient at Ir is less sure than the known error says.", "The gradient at Ni is less sure than the known error says. In our repeats of gradients over 0.3 × 10²¹ V/m² that passed our other checks, our DFT code's and VASP's sizes differed by over a quarter at 17 of 48 sites of Ni, against 4% of the sites of most other elements.", "At Ni, O1 and O2, a coarser mesh of k-points may change the gradient by up to a quarter, or by 0.04 × 10²¹ V/m² where it is small.", "The gradients are those of the magnetic state, whose order, uneven filling of the orbitals or slight distortion can give a site a gradient or an asymmetry that the structure's symmetry forbids. Where it makes a site's atoms differ, the largest is given. Vzz runs from −20.8 to −19.5 at Ir and from +6.82 to +7.13 at O2. An NQR line leaves out the hyperfine field of that order, which would split it.", "The remaining notes are on the crystal's structure and ground state.", "The electrons with a U may settle in several states, and this is the lowest that a search found in this cell.", "The crystal comes out as a metal with its U, which suits insulators: a U favours moments, and an order of charges or orbitals that would open a gap can be missed.", "We don't give the band gap with spin–orbit coupling, which is in doubt."]}, "run_times": {"this_property": ["Our DFT code, r²SCAN+U single point with electric field gradients (18 atoms, 980 k-points, spin-polarised): 5.0 min on 4 vCPUs (Intel Xeon).", "Our DFT code, r²SCAN+U single point with electric field gradients on a coarser k-mesh as a check (18 atoms, 486 k-points, spin-polarised): 4.5 min on 4 vCPUs (Intel Xeon).", "Our DFT code, r²SCAN+U single point (18 atoms, 512 k-points, spin-polarised): 66 s on 16 vCPUs (AMD EPYC).", "Together these used 56 vCPU-minutes."]}}